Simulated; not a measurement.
{"formula": "V6Si5", "space_group": "Ibam", "property": "plasma frequency and Fermi velocity", "method": {"name": "r²SCAN", "program": "The DFT code and BoltzTraP2 26.3.1", "known_error": "In our tests on 28 metals, its plasma frequencies missed the measured ones by 13% in the median and were mostly too high, most of all in the magnets Fe and FeSn, at 1.7 and 2.6 times the measured."}, "notes": ["BoltzTraP2 interpolated the bands from 2349 irreducible k-points. The sums over the Fermi surface are at 300 K, without spin–orbit coupling. The plasma frequency is Drude's, unscreened. All electrons are taken to have one mean free path λ, which isn't calculated. Correlations that make electrons heavier are left out.", "These are the figures of the magnetic order that is given, and can change much with that order.", "The remaining notes are on the crystal's structure and ground state.", "r²SCAN can give a metal moments that are too large, or that the real one lacks, and can choose the wrong order."], "structure": {"cell": {"a": 7.461, "b": 15.864, "c": 4.806}, "sites": [["V", "8g", 0, 0.3107, 0.25], ["V", "8j", 0.1161, 0.1429, 0], ["V", "8j", 0.2466, 0.4349, 0], ["Si", "4a", 0, 0, 0.25], ["Si", "8j", 0.0898, 0.5635, 0], ["Si", "8j", 0.2013, 0.7862, 0]], "relaxed_in": "r²SCAN", "starting_structure": "a measured one from the Crystallography Open Database"}, "values": {"plasma_frequency_eV": 2.17, "rms_fermi_velocity_1e5_m_per_s": 1.94, "resistivity_times_mean_free_path_1e-16_ohm_m2": 22.2, "lowest_plasma_frequency_eV": 1.75, "highest_plasma_frequency_eV": 2.43, "resistivity_times_mean_free_path_along_best_axis_1e-16_ohm_m2": 17.7, "resistivity_times_mean_free_path_along_worst_axis_1e-16_ohm_m2": 30.9, "spin_polarisation_of_current_percent": -1}, "ground_state": {"method": "r²SCAN", "program": "dft", "energy_above_hull_meV_per_atom": 6, "magnetic_order": "ferrimagnetic"}, "notes_on_the_results": {"notes": ["The plasma frequency is 2.43 eV along a, 2.27 along c and 1.75 along b, with a root mean square of 2.17.", "The resistivity times λ is 17.7 × 10⁻¹⁶ Ω m² along a, 21.5 along c and 30.9 along b, with a harmonic mean of 22.2.", "The mean plasma frequency is 1.53 eV for the majority spin and 1.54 eV for the minority spin, which add in squares. In these sums the two spins have 0.35 and 0.27 states per eV and atom, with root-mean-square velocities of 1.82 and 2.10 × 10⁵ m/s. With one relaxation time, the current's spin polarisation is 1%, in favour of the minority spin."]}, "run_times": {"this_property": ["r²SCAN single point with band energies, 15 runs (22 atoms, 320 k-points, spin-polarised): from 84 s (bands at 159 k-points) to 4.8 min (bands at 392 k-points) on 16 vCPUs, summing to 46 min.", "BoltzTraP2, band interpolation and Boltzmann transport, 5 runs (22 atoms): from 4 s (21 bands, 65 irreducible k-points) to 38 s (22 bands, 2,349 irreducible k-points) on 4 vCPUs (AMD EPYC), summing to 62 s.", "Together these used 12 vCPU-hours."]}}